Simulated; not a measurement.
{"formula": "Y4N2S3", "space_group": "C2/m", "property": "electronic permittivity and Born charges", "method": {"name": "HSE06 perturbation theory, with the ions held, on the structure from r²SCAN", "program": "dft", "known_error": "In our tests of HSE06 on 19 crystals without moments, the electronic permittivity was typically 2% from the measured one, and at worst 35% too low."}, "notes": ["The indices and the reflectance, at normal incidence, hold well below the gap and above the vibrations, and the polarisability is by Clausius and Mossotti's relation. A single permittivity is a mean over directions, and the single index and the reflectance follow from the mean electronic permittivity. The principal indices are listed lowest first, and the birefringence is their spread.", "Tensors have x along a and y in the plane of a and b, and a Born tensor is that of the atom at its site's listed position, with a row for each direction of the field. An element's sites are numbered in the structure's order.", "The structure's stability wasn't tested in HSE06.", "The remaining notes are on the crystal's structure and ground state.", "The gap in r²SCAN is typically 20 to 30% too narrow, by our tests."], "caution": "The crystal's structure or ground state is in some doubt; see the notes after the results.", "values": {"electronic_permittivity": 5.53, "refractive_index": 2.35, "principal_refractive_indices": [2.319, 2.35, 2.389], "birefringence": 0.07, "reflectance_below_the_gap": 0.163, "electronic_polarisability_Å3_per_formula_unit": 27.5, "electronic_permittivity_tensor": [[5.51, 0, 0.05], [0, 5.71, 0], [0.05, 0, 5.39]], "born_charges_e": [{"site": "Y1", "mean": 3.6, "tensor": [[2.67, 0, -0.39], [0, 4.04, 0], [-0.29, 0, 4.09]]}, {"site": "Y2", "mean": 3.58, "tensor": [[4.2, 0, 0.62], [0, 3.47, 0], [0.58, 0, 3.07]]}, {"site": "N", "mean": -3.54, "tensor": [[-2.89, 0, -0.8], [0, -3.44, 0], [-0.74, 0, -4.29]]}, {"site": "S1", "mean": -2.43, "tensor": [[-2.39, 0, 0.56], [0, -2.5, 0], [0.39, 0, -2.4]]}, {"site": "S2", "mean": -2.42, "tensor": [[-2.78, 0, 0.28], [0, -2.82, 0], [0.26, 0, -1.68]]}]}, "structure": {"cell": {"a": 12.925, "b": 3.832, "c": 9.854, "beta": 128.43}, "sites": [["Y", "4i", 0.2401, 0, 0.3518], ["Y", "4i", 0.437, 0, 0.1461], ["N", "4i", 0.3566, 0, 0.6388], ["S", "2a", 0, 0, 0], ["S", "4i", 0.1734, 0, 0.7833]], "relaxed_in": "r²SCAN", "starting_structure": "a calculated one from the Materials Project"}, "ground_state": {"method": "r²SCAN", "program": "dft", "energy_above_hull_meV_per_atom": 0, "magnetic_order": "none"}, "notes_on_the_results": {"notes": ["The remaining notes are on the crystal's structure and ground state.", "Learned potentials relaxed some other structures of this formula and put them higher, and DFT didn't calculate them, so one may still be lower."]}, "run_times": {"this_property": ["HSE06 single point (9 atoms, 24 k-points): 12 s on 16 vCPUs (Intel Xeon).", "HSE06 DFPT permittivity and Born charges with their ground state (9 atoms, 24 k-points, further k-points of its own for the field's response): 48 s on 16 vCPUs (AMD EPYC).", "Together these used 16 vCPU-minutes."]}}